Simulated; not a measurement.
{"formula": "Tl2Pt2O7", "space_group": "Fd-3m", "property": "Bader charges", "method": {"name": "r²SCAN, with Bader's analysis of the density", "program": "our DFT code", "known_error": "In our tests on over 100 crystals, our DFT code's and VASP's mean charges of an element differed by 0.01 e in the median, and by about 0.3 e at most, in perchlorates, where our DFT code's match a calculation with all the electrons."}, "notes": ["Sites are numbered by element in the order of the structure's list, and are given only where an element's atoms differ by 0.05 e or more.", "A Bader charge is not an oxidation state: in a salt it's usually smaller, and in an alloy it also counts how the atoms share the space.", "Our own script averages the atoms' charges, and gives any maximum of the density on a bond between two like atoms of a non-metal or metalloid to those atoms.", "The values leave out spin–orbit coupling.", "The remaining notes are on the crystal's structure and ground state.", "With spin–orbit coupling a gap in r²SCAN is usually too narrow, so it needn't be nearer the real one than the gap without."], "caution": "The crystal's structure or ground state is in some doubt; see the notes after the results.", "values": {"mean_charges_e": {"Tl": 1.61, "Pt": 1.7, "O": -0.95}, "charges_of_unlike_sites_e": {"O1": -1.04, "O2": -0.93}, "mean_basin_volumes_Å3": {"Tl": 15.3, "Pt": 12.6, "O": 10.9}}, "structure": {"origin_choice": 2, "cell": {"a": 10.188}, "sites": [["Tl", "16c", 0, 0, 0], ["Pt", "16d", 0.5, 0.5, 0.5], ["O", "8a", 0.125, 0.125, 0.125], ["O", "48f", 0.4153, 0.125, 0.125]], "relaxed_in": "r²SCAN", "starting_structure": "a calculated one from the Materials Project"}, "ground_state": {"method": "r²SCAN", "program": "our DFT code", "energy_above_hull_meV_per_atom": 0, "magnetic_order": "none"}, "notes_on_the_results": {"notes": ["The remaining notes are on the crystal's structure and ground state.", "In our tests on compounds of Rh, Ir, Pd, Pt or Au with oxygen or a halogen, so narrow a gap in r²SCAN was typically 45 to 65% narrower than HSE06's, which may itself be too wide."]}, "run_times": {"this_property": ["Our DFT code, r²SCAN single point with Bader charges (22 atoms, 5×5×5 k-mesh): 18 s on 4 vCPUs (AMD EPYC)."]}}